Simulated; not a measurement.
{"formula": "BaSO4", "space_group": "Pnma", "property": "the elastic constants, and the bulk, shear and Young's moduli, in HSE06+D3", "method": {"name": "small strains in HSE06, starting from the crystal as relaxed in HSE06+D3", "program": "dft", "run_in": "HSE06+D3", "as_run": ["The DFT code strained the relaxed crystal in HSE06+D3. Its stresses are corrected for a coarse k-mesh by runs of r²SCAN+rVV10."], "in_general": "The crystal is relaxed in HSE06, with D3 dispersion if its ground state is in HSE06+D3 or has layers, chains or molecules, and strained slightly along each independent direction, in its magnetic order. Each cell's atoms are relaxed on a coarse k-mesh, and r²SCAN's change of stress on a fine one corrects for that, except in magnetic, correlated or nearly gapless insulators. The moduli are Hill's means at 0 K. The DFT code relaxes the crystal and each strained cell's atoms, and gives the stresses. Our own scripts combine them and fit the constants."}, "notes": ["The DFT code strained the relaxed crystal in HSE06+D3. Its stresses are corrected for a coarse k-mesh by runs of r²SCAN+rVV10."], "caution": "Some of these results are doubtful; see the notes after them.", "structure": {"cell": {"a": 8.81, "b": 5.424, "c": 7.108}, "sites": [["Ba", "4c", 0.1844, 0.25, 0.1582], ["S", "4c", 0.0635, 0.25, 0.6902], ["O", "4c", 0.1862, 0.25, 0.55], ["O", "4c", 0.4131, 0.25, 0.8958], ["O", "8d", 0.0803, 0.0292, 0.8116]], "relaxed_in": "HSE06+D3", "starting_structure": "a measured one from the Crystallography Open Database"}, "values": {"bulk_modulus_in_HSE06+D3_in_GPa": 60, "shear_modulus_in_HSE06+D3_in_GPa": 21, "Young's_modulus_in_HSE06+D3_in_GPa": 56}, "notes_on_the_results": {"notes": ["Elastic constants in GPa (atoms relaxed under strains of about 1%, x along a and y in the plane of a and b): C₁₁ = 99.8, C₁₂ = 53.8, C₁₃ = 36.0, C₂₂ = 84.5, C₂₃ = 32.3, C₃₃ = 116, C₄₄ = 7.0, C₅₅ = 31.1, C₆₆ = 25.8.", "A polycrystal, by Hill's mean: bulk modulus 60.2 GPa, shear modulus 20.9 GPa, Young's modulus 56.2 GPa, Poisson's ratio 0.34. The crystal is so anisotropic that the mean is only a rough guide, since Reuss's and Voigt's bounds put the shear modulus between 17.2 and 24.6 GPa.", "Held at the hybrid's lattice and not its own, and with its atoms relaxed, r²SCAN+rVV10 gives a bulk modulus of 64.5 GPa and a shear modulus of 23.3 GPa."]}, "run_times": {"this_calculation": ["r²SCAN+rVV10 relaxation in a fixed cell for the elastic constants, 7 runs (24 atoms, 60 k-points): from 41 s (7 steps) to 1.7 min (6 steps) on 16 vCPUs, summing to 7.1 min.", "HSE06+D3 relaxation in a fixed cell for the elastic constants, 6 runs (24 atoms, 12 k-points): from 2.1 min to 4.0 min (both of those: 5 steps) on 16 vCPUs (AMD EPYC), summing to 15 min.", "r²SCAN+rVV10 single point for the elastic constants, 6 runs (24 atoms, 12 k-points): 9 to 12 s each on 4 vCPUs (AMD EPYC), summing to 64 s.", "r²SCAN+rVV10 single point for the elastic constants, 6 runs (24 atoms, 60 k-points): 5 to 10 s each on 16 vCPUs, summing to 48 s.", "Together these used 6.3 vCPU-hours."]}}